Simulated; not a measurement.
{"formula": "Sr3Ti2O5F4", "space_group": "I4/mmm", "property": "relaxed structure and formation energy", "method": {"name": "r²SCAN", "program": "dft", "known_error": "On oxides and halides in our tests, it missed measured formation enthalpies by 0.07 eV per atom and volumes by 1% on average. Its competing phases and elements may have used any of our builds. Put on one zero, their energies agreed within 0.13 meV per atom in nine of ten, but about one magnetic run in fifty ended in another state."}, "notes": ["A learned potential took the relaxation's first steps, and DFT finished it. No distortion of lower symmetry was looked for, except any that an order of spins or orbitals brings, so the crystal may be unstable against one.", "The hull is built from a list of measured and predicted phases of these elements, in the same method. Most of those were relaxed by a learned potential and then loosely by DFT, which in a few left the potential's cell as it was.", "In our tests the cohesive energies of 22 transition metals missed by 0.4 eV per atom on average, and a compound carries its elements' errors in proportion.", "A label such as Sr1 counts that element's sites, in the structure's order.", "Our list of phases has no other structure of this formula, so none was compared.", "The gap in r²SCAN is typically 20 to 30% too narrow, by our tests."], "values": {"formation_energy_eV_per_atom": -3.71, "energy_above_hull_meV_per_atom": 53, "cohesive_energy_eV_per_atom": 6.03, "band_gap_eV": 2.02, "gap_is_direct": false, "least_direct_gap_eV": 2.71, "density_g_per_cm3": 4.87, "volume_Å3_per_atom": 12.53, "magnetic_order": "none", "dimensions_of_bonding": 3, "is_polar": false, "nearest_neighbours_Å": {"Ti–O": 1.92, "Ti–F": 1.96, "Sr–F": 2.45, "Sr–O": 2.75}, "neighbours": {"Sr1": "12 O (4 at 2.75 and 8 at 2.76 Å) [SrO₁₂ cuboctahedron]", "Sr2": "8 F (4 at 2.45 and 4 at 2.78 Å) and 4 O at 3.05 Å [SrF₈O₄ cuboctahedron; 1 more F at 3.41 Å]", "Ti": "5 O (1 at 1.92 and 4 at 1.94 Å) and 1 F at 1.96 Å [TiO₅F octahedron]", "O1 and O2": "2 Ti at 1.92 to 1.94 Å (177 to 180° apart) and 4 Sr at 2.75 to 3.05 Å", "F1": "4 Sr at 2.45 Å", "F2": "1 Ti at 1.96 Å and 4 Sr at 2.78 Å"}, "shortest_distances_of_other_pairs_Å": {"Sr–Ti": 3.35, "Ti–Ti": 3.83, "Sr–Sr": 3.89}, "lowest_mixture_of_other_formulas": [{"formula": "SrF2", "space_group": "Fm-3m", "share_of_atoms": 0.429, "formation_energy_eV_per_atom": -4.24, "structure_is_from": "the Materials Project"}, {"formula": "SrTiO3", "space_group": "I4/mcm", "share_of_atoms": 0.357, "formation_energy_eV_per_atom": -3.454, "structure_is_from": "the Materials Project"}, {"formula": "TiO2", "space_group": "I4_1/amd", "share_of_atoms": 0.214, "formation_energy_eV_per_atom": -3.326, "structure_is_from": "the Materials Project"}], "energy_above_that_mixture_meV_per_atom": 53}, "measured": ["Measured: band gap 3.51 eV (powder, 295 K, diffuse reflectance)."], "structure": {"cell": {"a": 3.889, "c": 23.202}, "sites": [["Sr", "2a", 0, 0, 0], ["Sr", "4e", 0, 0, 0.186], ["Ti", "4e", 0, 0, 0.4174], ["O", "2b", 0, 0, 0.5], ["O", "8g", 0, 0.5, 0.0845], ["F", "4d", 0, 0.5, 0.25], ["F", "4e", 0, 0, 0.3329]], "relaxed_in": "r²SCAN", "before_relaxation": {"source": "a calculated one from the Open Quantum Materials Database", "space_group": "I4/mmm", "cell": {"a": 3.886, "c": 23.042}, "sites": [["Sr", "2a", 0, 0, 0], ["Sr", "4e", 0, 0, 0.1859], ["Ti", "4e", 0, 0, 0.4163], ["O", "2b", 0, 0, 0.5], ["O", "8g", 0, 0.5, 0.0855], ["F", "4d", 0, 0.5, 0.25], ["F", "4e", 0, 0, 0.3312]]}}, "notes_on_the_results": {"notes": ["Through its 12 O, Sr1 shares faces with 6 Sr and 8 Ti, and corners with 12 Sr. Through its 4 O and 8 F, Sr2 shares faces with 5 Sr and 4 Ti, edges with 4 Sr, and corners with 8 Sr. Through its 5 O and 1 F, Ti shares faces with 8 Sr, and corners with 5 Ti (Ti–O–Ti 177 to 180°).", "The formation energy is relative to fcc Sr (ferromagnetic in r²SCAN, unlike the real metal; the moments lower that metal by about 8 meV per Sr atom), ω-Ti (lower in r²SCAN than its usual form), O₂ molecules and F₂ molecules.", "The TiO₂ in the mixture lies 14 meV per atom below its usual form, which is in space group P4_2/mnm (COD 9001681).", "No moments survive from a start with parallel spins.", "The band gap is indirect, from the zone-boundary point k = (0.5, 0.5, 0.5) to Γ. The least direct gap lies at Γ. Here k is in the reciprocal axes of the conventional cell."]}, "run_times": {"relaxation_and_ground_state": ["r²SCAN single point, 2 runs (14 atoms): 9 s (49 k-points, spin-polarised) and 12 s (256 k-points) on 4 vCPUs (AMD EPYC).", "r²SCAN relaxation (14 atoms, 49 k-points, 5 steps): 13 s on 4 vCPUs (AMD EPYC).", "r²SCAN single point with band energies, 2 runs (14 atoms, 49 k-points): 7 s (bands at 13 k-points) and 12 s (bands at 51 k-points) on 4 vCPUs (AMD EPYC).", "Together these used 3.5 vCPU-minutes."]}}